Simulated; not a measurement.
{"formula": "SrNbO3", "space_group": "Pnma", "property": "surface energy and work function", "of": {"face": "(0 1 0)", "terminations": ["SrO, with O at 1.88 Å beneath it as cut", "O, with Nb at 0.14 Å beneath it as cut"]}, "method": {"name": "r²SCAN on a slab", "program": "dft", "known_error": "In our r²SCAN tests, work functions were 0.2 eV too low on average and up to 0.7 (37 faces of 16 crystals), and five elements' mean surface energies within 21% of measurement; compounds' are untested."}, "notes": ["The surface stress is rough: in our test on one face of a metal, it went from 0.8 to 1.9 N/m with the mesh and the thickness.", "The cut breaks 24.7 Sr–O (2.65 to 3.12 Å) and 6.2 Nb–O (2.02 Å) bonds per nm², for the two new faces together.", "The slab's two sides differ, so its energy and stress are their means, and any pair of numbers is in the order of the terminations.", "The slab is bare and stoichiometric. A learned potential (PET-OMat) chose its cut and starting positions, from which r²SCAN relaxed it, with its middle held. A reconstruction may have been missed, and no other thickness was tried."], "caution": "Some of these results are doubtful; see the notes after them.", "values": {"mean_surface_energy_J_per_m2": 1.31, "work_function_eV": null, "mean_tensile_surface_stress_averaged_over_directions_N_per_m": 1.6, "outer_atoms_move_out_from_slab_middle_A": [{"Sr": -0.15, "O": -0.02}, {"O": -0.12}]}, "structure": {"cell": {"a": 5.694, "b": 8.063, "c": 5.699}, "sites": [["Sr", "4c", 0.0125, 0.25, 0.5008], ["Nb", "4a", 0, 0, 0], ["O", "4c", 0.4965, 0.25, 0.4665], ["O", "8d", 0.2257, 0.5171, 0.2744]], "relaxed_in": "r²SCAN", "starting_structure": "a measured one from the Crystallography Open Database", "slab": {"atoms": 40, "thickness_A": 16.1, "surface_cell": {"a": 5.69, "b": 5.7, "gamma": 90.0}}}, "ground_state": {"method": "r²SCAN", "program": "dft", "energy_above_hull_meV_per_atom": 0, "magnetic_order": "none"}, "notes_on_the_results": {"notes": ["The slab holds its electrons so weakly that some spill across the vacuum. So its levels are unreliable, and aren't given as values."]}, "run_times": {"this_property": ["The learned potential PET-OMat, first guess at the structure, which DFT may not use (20 atoms): 10 s on 4 vCPUs (Intel Xeon).", "The learned potential PET-OMat, screening and relaxations of candidate slabs, 4 runs (at most 112 atoms): from 69 s (1 face) to 8.0 min (12 faces) on 16 vCPUs (AMD EPYC), summing to 13 min.", "r²SCAN relaxation in a fixed cell, 3 runs (40 atoms, cell with vacuum): from 3.4 min (35 k-points, 7 steps) to 4.8 min (49 k-points, 6 steps) on 16 vCPUs (AMD EPYC), summing to 13 min.", "r²SCAN single point, 6 runs: from 17 s (20 atoms, 840 k-points) to 83 s (40 atoms, 70 k-points, cell with vacuum) on 16 vCPUs (AMD EPYC), summing to 4.6 min.", "Together these used 8.2 vCPU-hours.", "These runs were for 3 cuts of its faces together."]}}